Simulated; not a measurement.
{"subject": "A step of wet etching: the Si–Si bond of SiH(SiH₃)(OH)–SiH₃, attacked in water by ClO⁻, as an oxidant, with 3 further water molecules", "context": "The cluster is a free molecule that stands for one site of silicon, with no lattice to hold it. The etchant is met in alkaline hypochlorite. Clusters and etchants are crossed systematically, so this needn't be a workable etch, and one step's rate isn't a film's etch rate.", "cluster_smiles": "O[SiH:1]([SiH3])[SiH3:2]", "etchant_smiles": "[O-:3][Cl:4]", "numbered_atoms": "1 is the centre, 2 leaves it, and 3 or an atom like it attacks, and parts from 4. Protons on N, O, S and halogens are free to move, so the names are of the starting forms.", "total_charge": -1, "method": {"search": "A learned potential (OrbMol-v2), with a correction for the solvent that we fitted to DFT, searched at random for the complexes, intermediates and saddles, with protons passing directly or by way of the other molecules. It kept only paths on which the named etchant breaks the named bond, though a water may bind the centre too, and which leave the cluster's other bonds whole. So an attack by another of the molecules, on another bond or on a capping group may be faster. Most of that search ran on a quicker network that we taught to copy the potential, which then refined the lowest. All structures are closed shells, so no path by way of radicals, or of the solid's own electrons and holes, was searched.", "structures_and_vibrations": "B3LYP-D4 in PySCF, in a C-PCM continuum of water with SMD's radii (but at least 2 Å for metals), then converged the lowest candidates, followed each saddle downhill to both its ends by relaxations in short steps, and gave the vibrations, by differences of its forces. Its basis is def2-SVP on H to F, and def2-TZVP on heavier atoms without the main groups' f functions, with diffuse functions on N, chalcogens and halogens. Every structure, vibration and energy here is from DFT or beyond. ", "energies": "Final energies are single points by PySCF, in the def2-TZVPD basis with density fitting, in SMD's continuum of water at 25 °C, with SMD18's radii for Br and I and at least 2 Å for each metal. Elements past Kr have def2's scalar-relativistic core potentials, and there is no other relativity, no spin–orbit coupling and no counterpoise correction. The second continuum is C-PCM, with 1.2 times the van der Waals radii (1.32 Å for H, and at least 2.4 Å for metals) and no surface tensions. The values in a vacuum are on the same structures. There most ions with two or more negative charges don't bind their last electrons, which only the basis holds in. CCSD(T) is a composite estimate of its basis limit in a vacuum, with ωB97M-V's solvation energy added: Hartree–Fock in quadruple zeta, MP2's correlation extrapolated from triple and quadruple zeta (both by PySCF), and Psi4's DLPNO-CCSD(T) less its local MP2 in triple zeta, with its normal cut-offs, but for a tight one on pairs and looser ones on triples. The bases are jun-cc-pV(n+d)Z for H, B to F and Al to Cl, cc-pwCVnZ for the d block, and aug-cc-pwCVnZ less its highest diffuse shell for the heavier p block, with core potentials from Cu on. The d block's outer cores and the heavier p block's d shells are correlated, and other cores are frozen. On 14 small reactions of ours, the local approximation was 0.014 eV (0.6% of their mean size) from canonical CCSD(T) on average, and at most 0.04 eV (3%), and bound every complex a little too weakly.", "charges_and_bond_orders": "Charges, Wiberg's bond orders (both in intrinsic atomic orbitals) and frontier levels are ωB97M-V's in SMD. Atoms are numbered by their lines in that point's own structure, and angles are in degrees.", "free_energies": "A free energy adds to each method's energy the zero-point and thermal terms of a rigid rotor and harmonic oscillator, with Grimme's free-rotor entropy for soft modes, at 1 mol/L. Each state is the lowest arrangement that was found for it, with no symmetry number or entropy of conformers, so values are for one bond. Changes of conformer and of hydrogen bonds, the moves of protons away from an intermediate's centre or within the reactants' and products' complexes, and a metal's uptake of water are all taken to be fast.", "barriers_and_rates": "The barrier is the largest rise in free energy along the path, from the separate reactants, their complex, or any intermediate that is reached before that rise's top. B3LYP-D4, with estimated thermal terms, judges which minima off the path are so reached. But where such a minimum seemed deep enough to raise the barrier, and its way in lay within about 30 kJ/mol of that top, ωB97M-V at 25 °C settles it for all methods. Every method's barrier is along the path that is lowest by ωB97M-V, which needn't be its own lowest. Rates are Eyring's, with no tunnelling or recrossing. The continuum is that of pure water at 25 °C at every temperature, which is a rough stand-in for a hot or concentrated bath, and its own entropy is counted in the energy. Bringing molecules together costs a gas's entropy here, so a barrier from the separate reactants probably grows too fast with temperature, by roughly 15 kJ/mol in 100 K, and these rates give no reliable activation energy."}, "known_errors": "These calculations missed their check against measurements, in every method. On 31 measured rates of molecules in water, ωB97M-V's barriers are 13 kJ/mol (17%) off on average, which is over a hundredfold in rate. It orders 49 of 53 clearly different pairs of molecules' rates rightly, but its differences are about as far off as the measured ones are large. Against 19 etch rates of Si, Ge and their compounds, each taken as one site's barrier, it's 27 kJ/mol (30%) off, and orders only 16 of 21 clear pairs rightly, so it doesn't predict selectivities. Its 22 activation energies are 30 kJ/mol (51%) too low on average. No molecule tested an oxidation, fluoride's attack on Si, or any bond of Si or Ge but Si–O, and nothing tested HfO₂, ZrO₂, a low-k film or any III–V compound but AlN. For Si–Si and Si–H bonds, ωB97M-V's barriers are 4 kJ/mol (5%) off on average against five etch rates of silicon, in baths with no oxidant. The products' complex is the lowest oxidised form that was found, which may lie further steps beyond the last saddle. The search sought only the transfer of the oxidant's O, and not of its Cl, which may be much faster. In our own tests, three new searches in place of the one, with an earlier and less thorough way of following them up, moved 102 barriers by 4 kJ/mol (6%) on average, 13 of them by over 10, and by at most 26. Converging and vibrating the structures again in a triple-zeta basis on every atom moved 21 smaller cases' barriers by 1.2 kJ/mol (1.4%) on average, and by at most 4. The forces leave out the grid's response. Adding it, on a finer grid, moved 34 structures' free energies by 0.3 kJ/mol on average (0.4% of a typical barrier), and by at most 3.", "separate_reactants": {"about": "The zero of every level is the cluster alone at 1 mol/L, and the etchant together with its waters at 1 mol/L, each in the continuum.", "cluster": {"centre": "Si2", "centre's_charge": 0.7, "centre's_neighbours": [{"atoms": "Si2–Si4", "group": "SiH₃, which leaves", "length_ang": 2.355, "bond_order": 0.96, "charge": 0.35}, {"atoms": "Si2–O1", "group": "OH", "length_ang": 1.676, "bond_order": 0.74, "charge": -0.91, "hydrogen_bonds_accepted": 0, "angle_from_the_leaving_atom": 112}, {"atoms": "Si2–Si3", "group": "SiH₃", "length_ang": 2.355, "bond_order": 0.96, "charge": 0.35, "angle_from_the_leaving_atom": 110}, {"atoms": "Si2–H6", "group": "H", "length_ang": 1.486, "bond_order": 0.93, "charge": -0.14, "angle_from_the_leaving_atom": 109}], "highest_filled_eV": -9.28, "lowest_empty_eV": 0.769}, "etchant_with_its_waters": {"molecules": "OCl⁻ + 3 H₂O", "highest_filled_eV": -9.177, "imaginary_modes_counted_as_real_per_cm": ["35i"]}}, "mechanism": "oxidation in one step", "lowest_path_found": [{"point": "the reactants' complex", "molecules": "Si₃H₈O + OCl⁻ + 3 H₂O", "free_energy_at_25_C_kJ_per_mol": {"ωB97M-V": 14.6, "PBE0-D3(BJ)": 9.8, "r²SCAN-D4": 8.9, "LC-ωPBE-D3(BJ)": 15.3, "CCSD(T)": 15.5, "ωB97M-V in C-PCM": 13.5}, "energy_without_thermal_terms_by_ωB97M-V_kJ_per_mol": -45.2, "centre": "Si2", "centre's_charge": 0.7, "centre's_neighbours": [{"atoms": "Si2–Si4", "group": "SiH₃, which leaves", "length_ang": 2.355, "bond_order": 0.96, "charge": 0.34}, {"atoms": "Si2–O1", "group": "OH", "length_ang": 1.659, "bond_order": 0.77, "charge": -0.92, "hydrogen_bonds_accepted": 1, "angle_from_the_leaving_atom": 112}, {"atoms": "Si2–Si3", "group": "SiH₃", "length_ang": 2.356, "bond_order": 0.95, "charge": 0.34, "angle_from_the_leaving_atom": 110}, {"atoms": "Si2–H11", "group": "H", "length_ang": 1.489, "bond_order": 0.92, "charge": -0.15, "angle_from_the_leaving_atom": 109}]}, {"point": "saddle 1", "what": "Between the two ends of its descents, Si2–O5 forms, Si4–O5 forms, Si2–Si4 breaks and O5–Cl6 breaks.", "unstable_mode_per_cm": "106i", "that_mode_mostly_changes": ["Si2–O5"], "free_energy_at_25_C_kJ_per_mol": {"ωB97M-V": 37.2, "PBE0-D3(BJ)": 42.8, "r²SCAN-D4": 36.0, "LC-ωPBE-D3(BJ)": 45.3, "CCSD(T)": 42.7, "ωB97M-V in C-PCM": 35.8}, "energy_without_thermal_terms_by_ωB97M-V_kJ_per_mol": -30.2, "centre": "Si2", "centre's_charge": 0.75, "centre's_neighbours": [{"atoms": "Si2–Si4", "group": "SiH₃, which leaves", "length_ang": 2.356, "bond_order": 0.93, "charge": 0.31}, {"atoms": "Si2–O1", "group": "OH", "length_ang": 1.688, "bond_order": 0.71, "charge": -0.88, "hydrogen_bonds_accepted": 1, "angle_from_the_leaving_atom": 120}, {"atoms": "Si2–Si3", "group": "SiH₃", "length_ang": 2.39, "bond_order": 0.89, "charge": 0.28, "angle_from_the_leaving_atom": 98}, {"atoms": "Si2–O5", "group": "O(Cl)", "length_ang": 2.303, "bond_order": 0.18, "charge": -0.73, "hydrogen_bonds_accepted": 2, "angle_from_the_leaving_atom": 81}, {"atoms": "Si2–H11", "group": "H", "length_ang": 1.486, "bond_order": 0.89, "charge": -0.17, "angle_from_the_leaving_atom": 117}], "other_changing_bonds": [{"atoms": "Si4–O5", "length_ang": 3.021, "bond_order": 0}]}, {"point": "the products' complex", "molecules": "Si₃H₈O₂ + Cl⁻ + 3 H₂O", "free_energy_at_25_C_kJ_per_mol": {"ωB97M-V": -490.2, "PBE0-D3(BJ)": -464.5, "r²SCAN-D4": -478.7, "LC-ωPBE-D3(BJ)": -476.2, "CCSD(T)": -490.1, "ωB97M-V in C-PCM": -499.2}, "energy_without_thermal_terms_by_ωB97M-V_kJ_per_mol": -567.3, "centre": "Si2", "centre's_charge": 1.2, "centre's_neighbours": [{"atoms": "Si2–Si4", "group": "SiH₃(O), which leaves", "length_ang": 3.115, "bond_order": 0, "charge": 1.02}, {"atoms": "Si2–O1", "group": "OH", "length_ang": 1.645, "bond_order": 0.79, "charge": -0.9, "hydrogen_bonds_accepted": 1}, {"atoms": "Si2–Si3", "group": "SiH₃", "length_ang": 2.347, "bond_order": 0.94, "charge": 0.34}, {"atoms": "Si2–O5", "group": "O(Si)", "length_ang": 1.661, "bond_order": 0.69, "charge": -1.01, "hydrogen_bonds_accepted": 1}, {"atoms": "Si2–H11", "group": "H", "length_ang": 1.483, "bond_order": 0.88, "charge": -0.18}]}], "barrier": {"at_25_C_kJ_per_mol": {"ωB97M-V": 37.2, "PBE0-D3(BJ)": 42.8, "r²SCAN-D4": 36.0, "LC-ωPBE-D3(BJ)": 45.3, "CCSD(T)": 42.7, "ωB97M-V in C-PCM": 35.8}, "range_over_the_methods_kJ_per_mol": 9.5, "that_range_as_percent_of_ωB97M-V's_barrier": 26, "by_ωB97M-V_it_runs": "from the separate reactants to saddle 1", "its_parts_by_ωB97M-V_kJ_per_mol": {"energy_in_a_vacuum": -96.3, "the_continuum": 66.1, "zero_point_energy": 10.9, "thermal_enthalpy": -2.0, "minus_T_times_entropy": 58.5}, "the_same_rise_by_the_structures'_B3LYP-D4_kJ_per_mol": 48.3}, "rates": [{"celsius": 25, "barrier_by_ωB97M-V_kJ_per_mol": 37.2, "log10_of_the_rate_per_second_with_1_mol_per_L_of_etchant": {"ωB97M-V": 6.3, "PBE0-D3(BJ)": 5.3, "r²SCAN-D4": 6.5, "LC-ωPBE-D3(BJ)": 4.9, "CCSD(T)": 5.3, "ωB97M-V in C-PCM": 6.5}, "log10_of_the_dilute_rate_constant_from_the_separate_reactants_by_ωB97M-V_L_per_mol_s": 6.3}, {"celsius": 80, "barrier_by_ωB97M-V_kJ_per_mol": 47.7, "log10_of_the_rate_per_second_with_1_mol_per_L_of_etchant": {"ωB97M-V": 5.8, "PBE0-D3(BJ)": 5.0, "r²SCAN-D4": 6.0, "LC-ωPBE-D3(BJ)": 4.6, "CCSD(T)": 5.0, "ωB97M-V in C-PCM": 6.0}}], "another_path": {"mechanism": "oxidation in several steps", "points": ["the reactants' complex", {"point": "saddle 2", "what": "Between the two ends of its descents, Si2–O5 forms.", "unstable_mode_per_cm": "95i", "that_mode_mostly_changes": ["Si2–O5"], "free_energy_at_25_C_kJ_per_mol": {"ωB97M-V": 35.2, "PBE0-D3(BJ)": 41.3, "r²SCAN-D4": 34.7, "LC-ωPBE-D3(BJ)": 43.2, "CCSD(T)": 40.8, "ωB97M-V in C-PCM": 35.4}, "energy_without_thermal_terms_by_ωB97M-V_kJ_per_mol": -37.0, "centre": "Si2", "centre's_charge": 0.71, "centre's_neighbours": [{"atoms": "Si2–Si4", "group": "SiH₃, which leaves", "length_ang": 2.354, "bond_order": 0.94, "charge": 0.33}, {"atoms": "Si2–O1", "group": "OH", "length_ang": 1.692, "bond_order": 0.71, "charge": -0.88, "hydrogen_bonds_accepted": 1, "angle_from_the_leaving_atom": 121}, {"atoms": "Si2–Si3", "group": "SiH₃", "length_ang": 2.349, "bond_order": 0.95, "charge": 0.35, "angle_from_the_leaving_atom": 117}, {"atoms": "Si2–O5", "group": "O(Cl)", "length_ang": 2.294, "bond_order": 0.19, "charge": -0.73, "hydrogen_bonds_accepted": 2, "angle_from_the_leaving_atom": 81}, {"atoms": "Si2–H11", "group": "H", "length_ang": 1.52, "bond_order": 0.83, "charge": -0.22, "angle_from_the_leaving_atom": 96}]}, {"point": "intermediate 1", "what": "an adduct", "molecules": "Si₃H₈O₂Cl⁻ + 3 H₂O", "free_energy_at_25_C_kJ_per_mol": {"ωB97M-V": 21.3, "PBE0-D3(BJ)": 27.2, "r²SCAN-D4": 20.5, "LC-ωPBE-D3(BJ)": 29.8, "CCSD(T)": 27.2, "ωB97M-V in C-PCM": 17.1}, "energy_without_thermal_terms_by_ωB97M-V_kJ_per_mol": -50.6, "centre": "Si2", "centre's_charge": 0.71, "centre's_neighbours": [{"atoms": "Si2–Si4", "group": "SiH₃, which leaves", "length_ang": 2.372, "bond_order": 0.91, "charge": 0.31}, {"atoms": "Si2–O1", "group": "OH", "length_ang": 1.805, "bond_order": 0.51, "charge": -0.91, "hydrogen_bonds_accepted": 1, "angle_from_the_leaving_atom": 92}, {"atoms": "Si2–Si3", "group": "SiH₃", "length_ang": 2.356, "bond_order": 0.95, "charge": 0.33, "angle_from_the_leaving_atom": 117}, {"atoms": "Si2–O5", "group": "O(Cl)", "length_ang": 1.943, "bond_order": 0.4, "charge": -0.73, "hydrogen_bonds_accepted": 1, "angle_from_the_leaving_atom": 83}, {"atoms": "Si2–H11", "group": "H", "length_ang": 1.486, "bond_order": 0.9, "charge": -0.17, "angle_from_the_leaving_atom": 125}]}, {"point": "saddle 3", "what": "Between the two ends of its descents, Si4–O5 forms, Si2–Si4 breaks and O5–Cl6 breaks.", "unstable_mode_per_cm": "329i", "that_mode_mostly_changes": ["O5–Cl6", "Si4–O5", "Si2–O5"], "free_energy_at_25_C_kJ_per_mol": {"ωB97M-V": 43.6, "PBE0-D3(BJ)": 39.2, "r²SCAN-D4": 18.3, "LC-ωPBE-D3(BJ)": 65.2, "CCSD(T)": 44.2, "ωB97M-V in C-PCM": 37.8}, "energy_without_thermal_terms_by_ωB97M-V_kJ_per_mol": -26.6, "centre": "Si2", "centre's_charge": 0.8, "centre's_neighbours": [{"atoms": "Si2–Si4", "group": "SiH₃, which leaves", "length_ang": 2.44, "bond_order": 0.76, "charge": 0.33}, {"atoms": "Si2–O1", "group": "OH", "length_ang": 1.777, "bond_order": 0.54, "charge": -0.9, "hydrogen_bonds_accepted": 1, "angle_from_the_leaving_atom": 95}, {"atoms": "Si2–Si3", "group": "SiH₃", "length_ang": 2.357, "bond_order": 0.94, "charge": 0.32, "angle_from_the_leaving_atom": 110}, {"atoms": "Si2–O5", "group": "O(Cl)", "length_ang": 1.827, "bond_order": 0.49, "charge": -0.68, "hydrogen_bonds_accepted": 1, "angle_from_the_leaving_atom": 70}, {"atoms": "Si2–H11", "group": "H", "length_ang": 1.49, "bond_order": 0.88, "charge": -0.18, "angle_from_the_leaving_atom": 134}], "other_changing_bonds": [{"atoms": "Si4–O5", "length_ang": 2.497, "bond_order": 0.14}, {"atoms": "O5–Cl6", "length_ang": 1.857, "bond_order": 0.82}]}, "the products' complex"], "barrier_at_25_C_kJ_per_mol": {"ωB97M-V": 43.6, "PBE0-D3(BJ)": 41.3, "r²SCAN-D4": 34.7, "LC-ωPBE-D3(BJ)": 65.2, "CCSD(T)": 44.2, "ωB97M-V in C-PCM": 37.8}}, "a_third_path": {"mechanism": "oxidation in several steps", "points": ["the reactants' complex", {"point": "saddle 4", "what": "Between the two ends of its descents, Si4–O5 forms.", "unstable_mode_per_cm": "72i", "that_mode_mostly_changes": ["Si4–O5"], "free_energy_at_25_C_kJ_per_mol": {"ωB97M-V": 40.1, "PBE0-D3(BJ)": 41.0, "r²SCAN-D4": 35.7, "LC-ωPBE-D3(BJ)": 46.7, "CCSD(T)": 46.2, "ωB97M-V in C-PCM": 34.0}, "energy_without_thermal_terms_by_ωB97M-V_kJ_per_mol": -36.0, "centre": "Si2", "centre's_charge": 0.65, "centre's_neighbours": [{"atoms": "Si2–Si4", "group": "SiH₃(O), which leaves", "length_ang": 2.347, "bond_order": 0.95, "charge": 0.4}, {"atoms": "Si2–O1", "group": "OH", "length_ang": 1.675, "bond_order": 0.73, "charge": -0.89, "hydrogen_bonds_accepted": 1, "angle_from_the_leaving_atom": 121}, {"atoms": "Si2–Si3", "group": "SiH₃", "length_ang": 2.352, "bond_order": 0.98, "charge": 0.36, "angle_from_the_leaving_atom": 108}, {"atoms": "Si2–H11", "group": "H", "length_ang": 1.496, "bond_order": 0.9, "charge": -0.17, "angle_from_the_leaving_atom": 105}], "other_changing_bonds": [{"atoms": "Si4–O5", "length_ang": 2.315, "bond_order": 0.16}]}, {"point": "intermediate 2", "what": "an intermediate with the bond whole", "molecules": "Si₃H₈O₂Cl⁻ + 3 H₂O", "free_energy_at_25_C_kJ_per_mol": {"ωB97M-V": 34.2, "PBE0-D3(BJ)": 34.3, "r²SCAN-D4": 26.1, "LC-ωPBE-D3(BJ)": 44.0, "CCSD(T)": 39.8, "ωB97M-V in C-PCM": 28.7}, "energy_without_thermal_terms_by_ωB97M-V_kJ_per_mol": -41.8, "centre": "Si2", "centre's_charge": 0.62, "centre's_neighbours": [{"atoms": "Si2–Si4", "group": "SiH₃(O), which leaves", "length_ang": 2.352, "bond_order": 0.92, "charge": 0.47}, {"atoms": "Si2–O1", "group": "OH", "length_ang": 1.683, "bond_order": 0.71, "charge": -0.9, "hydrogen_bonds_accepted": 1, "angle_from_the_leaving_atom": 123}, {"atoms": "Si2–Si3", "group": "SiH₃", "length_ang": 2.354, "bond_order": 0.98, "charge": 0.35, "angle_from_the_leaving_atom": 108}, {"atoms": "Si2–H11", "group": "H", "length_ang": 1.497, "bond_order": 0.9, "charge": -0.17, "angle_from_the_leaving_atom": 104}]}, {"point": "saddle 5", "what": "Between the two ends of its descents, Si2–O5 forms, Si2–Si4 breaks and O5–Cl6 breaks.", "unstable_mode_per_cm": "323i", "that_mode_mostly_changes": ["O5–Cl6", "Si2–O5", "Si4–O5"], "free_energy_at_25_C_kJ_per_mol": {"ωB97M-V": 48.8, "PBE0-D3(BJ)": 39.7, "r²SCAN-D4": 16.6, "LC-ωPBE-D3(BJ)": 70.7, "CCSD(T)": 49.7, "ωB97M-V in C-PCM": 43.6}, "energy_without_thermal_terms_by_ωB97M-V_kJ_per_mol": -24.7, "centre": "Si2", "centre's_charge": 0.6, "centre's_neighbours": [{"atoms": "Si2–Si4", "group": "SiH₃(O), which leaves", "length_ang": 2.386, "bond_order": 0.81, "charge": 0.57}, {"atoms": "Si2–O1", "group": "OH", "length_ang": 1.684, "bond_order": 0.7, "charge": -0.9, "hydrogen_bonds_accepted": 1, "angle_from_the_leaving_atom": 127}, {"atoms": "Si2–Si3", "group": "SiH₃", "length_ang": 2.356, "bond_order": 0.97, "charge": 0.35, "angle_from_the_leaving_atom": 104}, {"atoms": "Si2–O5", "group": "O(Cl)(Si)", "length_ang": 2.835, "bond_order": 0.09, "charge": -0.69, "hydrogen_bonds_accepted": 2, "angle_from_the_leaving_atom": 40}, {"atoms": "Si2–H11", "group": "H", "length_ang": 1.496, "bond_order": 0.9, "charge": -0.17, "angle_from_the_leaving_atom": 102}], "other_changing_bonds": [{"atoms": "Si4–O5", "length_ang": 1.819, "bond_order": 0.42}, {"atoms": "O5–Cl6", "length_ang": 1.848, "bond_order": 0.85}]}, "the products' complex"], "barrier_at_25_C_kJ_per_mol": {"ωB97M-V": 48.8, "PBE0-D3(BJ)": 41.0, "r²SCAN-D4": 35.7, "LC-ωPBE-D3(BJ)": 70.7, "CCSD(T)": 49.7, "ωB97M-V in C-PCM": 43.6}}, "net_reaction": {"about": "That bond's reaction with the neutral reagent, between separate molecules in the continuum with no explicit water, each at 1 mol/L but for water, which is pure. The path's own products may differ from these, as by taking up water. Against eight measured equilibria, ωB97M-V's net reactions are 28 kJ/mol (109%) too favourable for the four in which HF replaces a borate's OH, and 6 (47%) off on average for the rest.", "smiles": "OCl + O[SiH]([SiH3])[SiH3] >> Cl + O[SiH]([SiH3])O[SiH3]", "free_energy_at_25_C_kJ_per_mol": {"ωB97M-V": -442.6, "PBE0-D3(BJ)": -416.5, "r²SCAN-D4": -432.7, "LC-ωPBE-D3(BJ)": -435.4, "CCSD(T)": -446.0, "ωB97M-V in C-PCM": -447.4}, "energy_without_thermal_terms_by_ωB97M-V_kJ_per_mol": -449.9}, "starts_in_the_search": 9068, "series": ["Si(SiH₃)–SiH₃, with H or OH on the centre, in which what changes is the number of OH groups on the centre", "SiH(SiH₃)(OH)–SiH₃ with each etchant"], "structures_ang": {"the separate cluster": ["O -0.884 -1.201 -1.616", "Si -0.354 0.138 -0.758", "Si -1.498 0.364 1.288", "Si 1.972 0.069 -0.392", "H -0.777 -2.074 -1.207", "H -0.682 1.289 -1.640", "H -1.045 1.600 1.982", "H -2.969 0.446 1.080", "H -1.213 -0.800 2.169", "H 2.719 -0.046 -1.674", "H 2.406 1.311 0.303", "H 2.326 -1.096 0.463"], "the reactants' complex": ["O -0.143 0.212 -1.495", "Si 0.023 -1.424 -1.274", "Si -1.501 -2.232 0.330", "Si 2.218 -1.991 -0.638", "O 0.904 1.679 0.299", "Cl 2.476 2.130 -0.159", "O -2.524 1.689 -1.136", "O -0.946 3.579 0.256", "O 0.895 0.484 2.691", "H 0.303 0.812 -0.788", "H -0.282 -2.076 -2.578", "H -1.216 -1.640 1.666", "H -2.906 -1.897 -0.029", "H -1.391 -3.712 0.453", "H 3.218 -1.473 -1.610", "H 2.351 -3.473 -0.579", "H 2.546 -1.444 0.705", "H -1.780 1.085 -1.342", "H -2.087 2.407 -0.627", "H -1.203 3.739 1.176", "H -0.192 2.922 0.308", "H 0.914 0.914 1.792", "H 0.324 -0.290 2.577"], "saddle 1": ["O 0.360 0.738 -1.755", "Si 0.518 -0.628 -0.776", "Si -0.343 -2.179 -2.377", "Si -1.020 -1.037 0.961", "O 1.295 0.895 0.766", "Cl 2.746 1.712 0.357", "O -2.128 2.085 -1.000", "O -0.547 2.797 1.196", "O 2.043 -0.637 2.862", "H 0.748 1.540 -1.371", "H 1.895 -1.154 -0.584", "H 0.506 -2.294 -3.602", "H -0.445 -3.560 -1.814", "H -1.714 -1.827 -2.856", "H -0.706 -2.384 1.518", "H -2.386 -1.124 0.372", "H -1.080 -0.077 2.091", "H -1.448 1.575 -1.478", "H -1.649 2.378 -0.191", "H -0.965 2.602 2.047", "H 0.150 2.091 1.085", "H 1.767 -0.072 2.092", "H 2.404 -1.439 2.457"], "the products' complex": ["O -1.156 0.721 -1.078", "Si 0.321 0.197 -1.579", "Si 1.963 1.862 -1.380", "Si 0.738 -2.748 -0.653", "O 0.812 -1.090 -0.651", "Cl -1.693 0.049 3.217", "O -1.266 2.263 1.069", "O -2.591 -1.266 0.448", "O 1.275 -0.253 2.124", "H -1.209 1.337 -0.288", "H 0.128 -0.299 -2.963", "H 1.603 3.043 -2.208", "H 2.096 2.294 0.036", "H 3.274 1.337 -1.845", "H 0.338 -3.198 0.698", "H -0.249 -3.198 -1.663", "H 2.078 -3.287 -0.985", "H -2.024 2.867 1.064", "H -1.447 1.627 1.807", "H -2.331 -0.920 1.330", "H -2.171 -0.639 -0.173", "H 1.153 -0.519 1.195", "H 0.360 -0.180 2.477"], "saddle 2": ["O 1.503 1.369 -0.828", "Si -0.115 0.905 -1.003", "Si -1.790 2.297 -0.123", "Si -0.685 -1.349 -1.372", "O 0.154 0.131 1.140", "Cl 0.629 1.269 2.330", "O 3.221 -0.936 -1.242", "O -2.084 -0.999 2.166", "O 2.080 -1.749 1.179", "H 1.834 1.326 0.082", "H -0.217 1.331 -2.458", "H -2.412 1.841 1.147", "H -1.273 3.678 0.101", "H -2.882 2.410 -1.135", "H -0.616 -2.295 -0.231", "H -2.090 -1.355 -1.876", "H 0.165 -1.904 -2.464", "H 2.730 -0.095 -1.313", "H 2.873 -1.316 -0.404", "H -1.271 -0.582 1.777", "H -2.733 -0.281 2.191", "H 1.338 -1.083 1.189", "H 1.641 -2.611 1.147"], "intermediate 1": ["O 0.870 0.159 -1.817", "Si 0.788 -0.489 -0.134", "Si 2.318 -2.241 -0.506", "Si -1.515 -1.020 -0.341", "O 0.494 -1.004 1.716", "Cl 1.869 -0.876 2.749", "O -0.446 2.513 -1.863", "O -1.132 3.109 0.809", "O -1.163 0.961 2.639", "H 0.025 1.638 -1.912", "H 1.315 0.807 0.368", "H 3.731 -1.762 -0.560", "H 2.049 -2.865 -1.837", "H 2.268 -3.338 0.501", "H -2.156 -1.760 0.781", "H -1.684 -1.861 -1.563", "H -2.324 0.211 -0.569", "H 0.621 -0.456 -2.524", "H -1.274 2.375 -2.348", "H -0.889 2.817 -0.097", "H -1.133 2.303 1.368", "H -0.593 0.204 2.355", "H -2.039 0.576 2.787"], "saddle 3": ["O 0.690 0.439 -1.769", "Si 0.831 -0.408 -0.214", "Si 2.419 -2.025 -0.860", "Si -1.408 -1.375 -0.297", "O 0.390 -1.109 1.415", "Cl 1.703 -1.266 2.717", "O -0.684 2.752 -1.538", "O -2.403 2.255 0.614", "O -1.093 0.881 2.698", "H 0.334 -0.081 -2.506", "H 1.396 0.825 0.402", "H 2.151 -2.486 -2.255", "H 2.426 -3.239 0.002", "H 3.812 -1.486 -0.867", "H -1.285 -2.857 -0.413", "H -2.076 -0.914 -1.554", "H -2.360 -1.095 0.808", "H -0.150 1.922 -1.658", "H -0.032 3.442 -1.342", "H -1.755 2.421 -0.107", "H -1.903 1.783 1.315", "H -0.561 0.163 2.283", "H -0.443 1.459 3.125"], "saddle 4": ["O 0.032 1.611 0.049", "Si 1.257 0.618 -0.516", "Si 0.800 0.206 -2.786", "Si 1.705 -1.435 0.532", "O -0.265 -1.106 1.701", "Cl -0.570 -2.339 2.833", "O -2.246 -1.336 -0.153", "O -2.431 1.342 -1.113", "O -0.443 1.301 2.662", "H -0.120 1.626 1.034", "H 2.546 1.374 -0.457", "H 1.955 -0.495 -3.410", "H 0.567 1.469 -3.540", "H -0.403 -0.653 -2.948", "H 2.264 -1.463 1.908", "H 2.989 -1.624 -0.280", "H 0.967 -2.655 0.122", "H -1.524 -1.240 0.521", "H -2.378 -0.429 -0.500", "H -3.083 1.878 -0.636", "H -1.568 1.540 -0.676", "H -0.376 0.322 2.427", "H 0.324 1.486 3.225"], "intermediate 2": ["O 0.761 1.153 -0.981", "Si -0.843 1.034 -0.485", "Si -0.960 2.140 1.589", "Si -1.967 -1.019 -0.259", "O -0.240 -1.942 -0.603", "Cl -0.284 -3.667 -0.639", "O 1.493 -1.508 1.558", "O 1.397 -0.984 -2.494", "O 2.751 0.941 0.892", "H 1.058 0.469 -1.637", "H -1.683 1.815 -1.446", "H -0.281 1.353 2.654", "H -2.374 2.346 2.003", "H -0.303 3.477 1.534", "H -2.559 -1.735 -1.427", "H -2.046 -1.749 1.039", "H -3.207 -0.108 0.009", "H 0.891 -1.624 0.789", "H 1.954 -0.660 1.385", "H 0.971 -1.023 -3.364", "H 0.779 -1.462 -1.878", "H 2.059 1.114 0.208", "H 2.632 1.640 1.553"], "saddle 5": ["O -0.272 -1.681 0.365", "Si 0.496 -0.424 1.181", "Si 2.716 -0.374 0.390", "Si -0.154 1.871 1.230", "O -1.448 1.319 0.076", "Cl -2.669 2.550 -0.562", "O -2.886 -0.997 0.215", "O -0.274 0.741 -2.466", "O 0.330 -2.013 -2.288", "H -1.261 -1.614 0.339", "H 0.517 -0.773 2.635", "H 3.686 -0.093 1.483", "H 3.089 -1.679 -0.224", "H 2.883 0.677 -0.649", "H 0.402 2.921 0.325", "H -1.077 2.433 2.262", "H 1.108 1.809 2.166", "H -2.505 -0.085 0.213", "H -3.398 -1.059 1.035", "H -0.676 0.902 -1.587", "H -0.028 -0.209 -2.457", "H 0.151 -1.991 -1.317", "H 1.271 -2.232 -2.364"]}, "run_times": ["search by a learned potential (OrbMol-v2) plus a model of solvation, 4 runs (11 to 23 atoms): 17 to 980 s each on 16 vCPUs (AMD EPYC).", "convergence of saddles, with the descents to their ends, by B3LYP-D4 in C-PCM water, in PySCF, 5 runs (23 atoms): 509 to 1,042 s each on 8 vCPUs (AMD EPYC).", "relaxation of the lowest candidates by B3LYP-D4 in C-PCM water, in PySCF, 4 runs (23 atoms): 328 to 408 s each on 8 vCPUs (AMD EPYC, Intel Xeon).", "vibrations by B3LYP-D4 in C-PCM water, in PySCF, 9 runs (23 atoms): 620 to 694 s each on 16 vCPUs (AMD EPYC, Intel Xeon).", "def2-TZVPD single points in PySCF, in four functionals in SMD water, and in ωB97M-V also in C-PCM and a vacuum, 15 runs (2 to 23 atoms): 9 to 685 s each on 4 vCPUs (AMD EPYC).", "relaxation of the lowest candidates by B3LYP-D4 in C-PCM water, in PySCF, 5 runs (2 to 13 atoms): 16 to 142 s each on 4 vCPUs (AMD EPYC, Intel Xeon).", "vibrations by B3LYP-D4 in C-PCM water, in PySCF, 5 runs (2 to 13 atoms): 7 to 256 s each on 4 vCPUs (AMD EPYC).", "search by a learned potential (OrbMol-v2) plus a model of solvation, 2 runs (2 to 3 atoms): 9 to 51 s each on 4 vCPUs (AMD EPYC)."]}